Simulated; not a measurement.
{"material": "amorphous Si₀.₈Al₀.₂O₁.₉ on monolayer WS₂", "family": "amorphous insulators on monolayer channels", "design": {"channel": "WS2", "host": "Si", "guest": "Al", "share": 0.2, "nitrogen": 0}, "what": "one periodic stack of amorphous Si₀.₈Al₀.₂O₁.₉ and monolayer WS₂, with two interfaces", "formula": "Al8W12H8O80S24Si32", "method": "A stack is periodic, with one perfect trigonal prismatic sheet of 12 formula units between the two faces of a film of the insulator. The film was melted and quenched alone by the learned potential PET-MAD, with every mass set to 25 u, and four hydrogens on each face, which extra anions balance (two H₂O in an oxide). Restraints kept it within 21 Å, the anions apart, and each hydrogen on an anion near its face. That potential, with D3's dispersion, laid the sheet on the film and set the stack's height. Then r²SCAN+rVV10 relaxed its atoms for up to about eight steps at Γ, and r²SCAN at one other k-point lined up the sheet and the film's middle by the potentials at their atoms. The insulator's edges are medians over 6 cells of the glass alone, which PET-MAD quenched and r²SCAN relaxed. They are from PBE0 with 1/ε∞ of exact exchange, in one snapshot of PET-MAD's zero-point and 300 K vibrations. The sheet is cut from the 2H crystal, as r²SCAN+rVV10 relaxes that. Its edges are the free sheet's in HSE06, each moved as spin–orbit coupling moves r²SCAN's. The code is our DFT code, but for the crystal, the spin–orbit shifts and the glass's ε∞, which are VASP's.", "check_against_measurements": {"summary": "This method failed its check, against 20 barriers for holes by photoemission on MoS₂ and WS₂ of one or more layers. A change of insulator was 1.31 eV off (root mean square), where 0.5 was allowed and predicting no change gives 1.28. The values were 1.0 eV off, and the worst, one each of TiO₂ and ZnO, 2.5 eV. Three changes of channel on silica were 0.95 eV off, against 0.57. Six conduction edges by internal photoemission were from 0.4 eV too low to 1.4 eV too high. These figures are from before hydrogen was tethered to the anions in the melt. The channel's gap, which the barrier for electrons subtracts, is unchecked, as are the density, the permittivity and the bonds.", "properties": {}}, "caveats": ["The barriers rest on the dipoles of the film's faces, which the potential and the assumed amount of hydrogen set, and the standard errors leave that out. The potential feels no long-range field, and nothing keeps a film unpolarised. So a stack's barriers are for the film's middle, between faces whose own can differ by 2 eV. An insulator that is grown on a sheet may meet it quite differently, and its screening of the sheet's gap isn't included.", "A stack has a gap if r²SCAN gives it over 0.3 eV at its one k-point. The others are averaged in, and the mean is unsound if they are the majority.", "By our own rule, a cell is partly crystallised if its cations' strongest Bragg peak is over half a perfect crystal's. Glassy ones have 0.15 to 0.4 of it, and some lie between.", "The hybrid's gaps of these glasses can miss those of real films by about 2 eV either way. Silica's is 9.9 eV against a measured 8.9 (Afanas'ev and Stesmans, 2000).", "The quick quench leaves defects in some films, such as molecules of water, or silicon with under four anions."], "against_photoemission": "This very pair wasn't compared. In the check's SiO₂ on monolayer WS₂, the barrier for holes is 0.97 eV above one group's measured value. In the check's SiO₂ on multilayer WS₂, the insulator's conduction edge over the channel's valence edge is 0.59 eV above one group's measured value, and the barrier for holes is 0.85 eV above one group's measured value. This design may miss by another amount.", "this_stack": {"electron_barrier_ev": 1.843, "hole_barrier_ev": 5.044, "r2scan_gap_at_one_k_point_ev": 2.46}, "mean_of_all_stacks": {"electron_barrier_ev": 2.526, "hole_barrier_ev": 4.361, "percent_with_a_gap": 93.75}, "partly_crystallised": false, "strongest_bragg_peak_of_the_cations": 0.315, "closest_pair_across_without_hydrogen": {"atoms": "S–O", "angstrom": 2.92}, "hydrogens_on_no_anion": 0, "oxygens_with_two_or_more_hydrogens": 1, "silicons_with_under_four_anions": 0, "quench_ps": 13.8, "structure_from_learned_potential": {"lattice_angstrom": [[10.97, 0.0, 0.0], [-5.485, 9.5, 0.0], [0.0, 0.0, 26.057]], "sites_fractional": [["W", 0.1434, 0.6494, 0.0534], ["S", 0.8104, 0.3142, 0.9939], ["S", 0.8101, 0.3179, 0.1139], ["W", 0.3093, 0.9814, 0.0537], ["S", 0.9765, 0.6489, 0.9931], ["S", 0.9766, 0.6486, 0.1119], ["W", 0.1426, 0.1481, 0.0543], ["S", 0.8086, 0.8161, 0.9944], ["S", 0.8094, 0.8127, 0.1141], ["W", 0.3093, 0.4814, 0.054], ["S", 0.9736, 0.1457, 0.9958], ["S", 0.9767, 0.149, 0.1148], ["W", 0.4764, 0.8159, 0.0541], ["S", 0.1425, 0.4814, 0.9945], ["S", 0.1429, 0.4836, 0.1139], ["W", 0.4755, 0.315, 0.0532], ["S", 0.1429, 0.9825, 0.9939], ["S", 0.1424, 0.9806, 0.1137], ["W", 0.6423, 0.6477, 0.0538], ["S", 0.3077, 0.3145, 0.994], ["S", 0.3097, 0.3154, 0.1138], ["W", 0.8083, 0.981, 0.0554], ["S", 0.4758, 0.6486, 0.9943], ["S", 0.4759, 0.6485, 0.1139], ["W", 0.6435, 0.1488, 0.0543], ["S", 0.3108, 0.8158, 0.9937], ["S", 0.3085, 0.8149, 0.1138], ["W", 0.809, 0.4815, 0.053], ["S", 0.4768, 0.1479, 0.9939], ["S", 0.4756, 0.149, 0.1135], ["W", 0.976, 0.815, 0.0534], ["S", 0.6424, 0.4823, 0.9932], ["S", 0.6421, 0.4809, 0.1128], ["W", 0.9757, 0.3148, 0.0545], ["S", 0.6443, 0.9827, 0.9951], ["S", 0.6416, 0.9819, 0.1149], ["O", 0.9838, 0.3642, 0.3855], ["O", 0.787, 0.6684, 0.3773], ["Si", 0.3449, 0.9685, 0.4594], ["O", 0.0459, 0.8673, 0.3643], ["O", 0.1941, 0.9553, 0.4772], ["Al", 0.7649, 0.5865, 0.264], ["O", 0.8738, 0.2819, 0.7284], ["Si", 0.2575, 0.7862, 0.6406], ["Si", 0.9184, 0.1973, 0.375], ["O", 0.4996, 0.1239, 0.6212], ["O", 0.4474, 0.1375, 0.4529], ["Si", 0.2132, 0.2651, 0.3601], ["O", 0.3338, 0.3201, 0.3162], ["O", 0.9651, 0.927, 0.457], ["Si", 0.2531, 0.2707, 0.6801], ["O", 0.7186, 0.8638, 0.3662], ["Si", 0.6497, 0.9533, 0.3325], ["O", 0.8536, 0.4174, 0.6517], ["O", 0.7743, 0.2378, 0.827], ["O", 0.812, 0.6769, 0.6263], ["O", 0.2008, 0.1901, 0.8326], ["O", 0.5633, 0.9595, 0.6988], ["O", 0.1455, 0.1857, 0.6334], ["Si", 0.7736, 0.3346, 0.7039], ["O", 0.4022, 0.2789, 0.667], ["O", 0.2583, 0.3968, 0.3979], ["Si", 0.3191, 0.8022, 0.3602], ["Si", 0.4955, 0.0531, 0.6762], ["Al", 0.425, 0.863, 0.8557], ["O", 0.9416, 0.6608, 0.2982], ["O", 0.7692, 0.1178, 0.3424], ["O", 0.2925, 0.6634, 0.653], ["O", 0.033, 0.8695, 0.5726], ["O", 0.6481, 0.6195, 0.532], ["O", 0.0361, 0.5255, 0.7951], ["Si", 0.9468, 0.834, 0.7345], ["O", 0.6028, 0.3938, 0.5979], ["O", 0.1572, 0.406, 0.4853], ["O", 0.7611, 0.0392, 0.7709], ["O", 0.5103, 0.3463, 0.3873], ["O", 0.7803, 0.4523, 0.7457], ["O", 0.2703, 0.7165, 0.8393], ["Al", 0.8128, 0.931, 0.4354], ["O", 0.7359, 0.7254, 0.2837], ["O", 0.0909, 0.2784, 0.9009], ["Si", 0.5714, 0.6941, 0.5065], ["O", 0.0205, 0.9626, 0.7744], ["O", 0.1985, 0.1962, 0.7337], ["Si", 0.3387, 0.5851, 0.6957], ["O", 0.5419, 0.8444, 0.8931], ["O", 0.0729, 0.5239, 0.3051], ["O", 0.4997, 0.9742, 0.7973], ["Si", 0.2066, 0.2286, 0.5753], ["O", 0.8721, 0.5397, 0.5596], ["Si", 0.3031, 0.4343, 0.4582], ["O", 0.2291, 0.459, 0.8285], ["O", 0.2599, 0.4207, 0.6835], ["O", 0.4335, 0.5872, 0.4708], ["Si", 0.5009, 0.4206, 0.3337], ["O", 0.5813, 0.5477, 0.7778], ["Si", 0.975, 0.7867, 0.6252], ["Si", 0.1685, 0.4659, 0.5439], ["O", 0.9883, 0.6032, 0.3901], ["Si", 0.8575, 0.2035, 0.7831], ["O", 0.6085, 0.2072, 0.7058], ["O", 0.2974, 0.9021, 0.4022], ["O", 0.2398, 0.6323, 0.5335], ["O", 0.2394, 0.6398, 0.3831], ["O", 0.4053, 0.89, 0.4925], ["O", 0.49, 0.879, 0.3551], ["Si", 0.9177, 0.5689, 0.7846], ["Si", 0.9428, 0.7021, 0.3597], ["O", 0.5686, 0.786, 0.7752], ["O", 0.5283, 0.5786, 0.3489], ["O", 0.779, 0.7732, 0.7306], ["O", 0.0062, 0.2313, 0.8016], ["O", 0.0185, 0.8789, 0.6774], ["O", 0.2543, 0.397, 0.5704], ["O", 0.4875, 0.1123, 0.303], ["Si", 0.6877, 0.7083, 0.3427], ["O", 0.3343, 0.8543, 0.5868], ["O", 0.5416, 0.282, 0.8205], ["O", 0.0954, 0.1319, 0.5327], ["O", 0.984, 0.715, 0.7543], ["O", 0.6419, 0.9134, 0.273], ["Si", 0.4024, 0.2454, 0.4301], ["Si", 0.6126, 0.6823, 0.7447], ["O", 0.3603, 0.3243, 0.4722], ["Si", 0.0989, 0.6667, 0.2744], ["Al", 0.4469, 0.1058, 0.8163], ["O", 0.293, 0.0447, 0.7824], ["O", 0.3239, 0.9223, 0.6791], ["O", 0.342, 0.2055, 0.5709], ["Si", 0.5978, 0.9401, 0.7587], ["O", 0.0979, 0.6746, 0.2157], ["O", 0.2813, 0.6173, 0.7479], ["O", 0.2402, 0.1488, 0.3973], ["Al", 0.0599, 0.9649, 0.5181], ["Si", 0.9513, 0.5085, 0.6036], ["O", 0.2336, 0.7942, 0.3078], ["O", 0.4049, 0.009, 0.8772], ["O", 0.0495, 0.1882, 0.3447], ["Si", 0.3769, 0.7843, 0.5409], ["Si", 0.0735, 0.5267, 0.3674], ["O", 0.8101, 0.5628, 0.2045], ["Si", 0.1357, 0.2922, 0.8411], ["Si", 0.4669, 0.2545, 0.6135], ["Al", 0.7226, 0.5573, 0.5759], ["O", 0.6184, 0.4384, 0.2931], ["Si", 0.1801, 0.0951, 0.7811], ["Al", 0.1132, 0.9669, 0.4173], ["O", 0.5066, 0.6401, 0.6953], ["O", 0.8829, 0.1086, 0.4266], ["O", 0.0733, 0.6922, 0.6305], ["Al", 0.6494, 0.4461, 0.7998], ["Si", 0.2057, 0.5816, 0.8033], ["O", 0.0373, 0.4352, 0.5816], ["O", 0.5093, 0.7619, 0.5488], ["O", 0.6724, 0.8229, 0.4703], ["O", 0.8145, 0.5452, 0.8318], ["H", 0.4201, 0.0576, 0.2769], ["H", 0.9123, 0.5996, 0.2019], ["H", 0.6885, 0.8621, 0.2622], ["H", 0.547, 0.2038, 0.288], ["H", 0.1042, 0.3634, 0.9169], ["H", 0.5604, 0.7692, 0.8866], ["H", 0.8076, 0.3294, 0.8418], ["H", 0.4219, 0.0513, 0.9109]]}, "structure_after_r2scan": {"lattice_angstrom": [[10.97, 0.0, 0.0], [-5.485, 9.5, 0.0], [0.0, 0.0, 26.057]], "sites_fractional": [["W", 0.1381, 0.6388, 0.0515], ["S", 0.8042, 0.3038, 0.9922], ["S", 0.805, 0.3069, 0.1129], ["W", 0.3034, 0.9705, 0.0524], ["S", 0.9708, 0.6385, 0.9911], ["S", 0.9722, 0.6383, 0.1107], ["W", 0.1373, 0.1378, 0.0527], ["S", 0.8037, 0.806, 0.9922], ["S", 0.8041, 0.8028, 0.1128], ["W", 0.3044, 0.4713, 0.0521], ["S", 0.9691, 0.1356, 0.9933], ["S", 0.9714, 0.1385, 0.1135], ["W", 0.4712, 0.8056, 0.0524], ["S", 0.137, 0.4703, 0.9922], ["S", 0.138, 0.4727, 0.1122], ["W", 0.47, 0.3055, 0.0517], ["S", 0.1377, 0.9721, 0.9919], ["S", 0.1368, 0.9702, 0.1126], ["W", 0.6374, 0.6378, 0.052], ["S", 0.3027, 0.304, 0.9916], ["S", 0.3045, 0.3053, 0.1125], ["W", 0.8038, 0.9711, 0.0535], ["S", 0.4708, 0.6388, 0.992], ["S", 0.4709, 0.6379, 0.1124], ["W", 0.6385, 0.1385, 0.0531], ["S", 0.3057, 0.8056, 0.9917], ["S", 0.3033, 0.8039, 0.1125], ["W", 0.804, 0.4717, 0.0516], ["S", 0.4715, 0.1377, 0.9928], ["S", 0.47, 0.1387, 0.1124], ["W", 0.9707, 0.8047, 0.0518], ["S", 0.6371, 0.4716, 0.9913], ["S", 0.6364, 0.4705, 0.1117], ["W", 0.9704, 0.3041, 0.0528], ["S", 0.6392, 0.9731, 0.9931], ["S", 0.6368, 0.9713, 0.1136], ["O", 0.9803, 0.3688, 0.3905], ["O", 0.7827, 0.6808, 0.3782], ["Si", 0.3444, 0.9755, 0.4625], ["O", 0.0414, 0.8733, 0.3642], ["O", 0.1984, 0.9688, 0.4812], ["Al", 0.7618, 0.5936, 0.264], ["O", 0.8751, 0.2861, 0.7229], ["Si", 0.2586, 0.7889, 0.6418], ["Si", 0.9187, 0.2031, 0.378], ["O", 0.4975, 0.1257, 0.6201], ["O", 0.4502, 0.1422, 0.4523], ["Si", 0.2126, 0.2692, 0.3612], ["O", 0.3331, 0.3247, 0.3173], ["O", 0.968, 0.9297, 0.4568], ["Si", 0.2609, 0.275, 0.6815], ["O", 0.7118, 0.8739, 0.3657], ["Si", 0.6363, 0.9681, 0.3343], ["O", 0.8502, 0.4255, 0.6501], ["O", 0.79, 0.2451, 0.8221], ["O", 0.8128, 0.6761, 0.6259], ["O", 0.1957, 0.1924, 0.8342], ["O", 0.5618, 0.9622, 0.6966], ["O", 0.1501, 0.1875, 0.6358], ["Si", 0.7728, 0.3404, 0.7026], ["O", 0.4123, 0.2934, 0.6645], ["O", 0.2587, 0.4003, 0.3995], ["Si", 0.3098, 0.8025, 0.3651], ["Si", 0.4953, 0.0573, 0.6755], ["Al", 0.4383, 0.865, 0.8552], ["O", 0.9367, 0.664, 0.2996], ["O", 0.7683, 0.1275, 0.3461], ["O", 0.2911, 0.6646, 0.6544], ["O", 0.0314, 0.8735, 0.5726], ["O", 0.6509, 0.6241, 0.5318], ["O", 0.0398, 0.532, 0.7958], ["Si", 0.9492, 0.8369, 0.7344], ["O", 0.6066, 0.3923, 0.5924], ["O", 0.1582, 0.4078, 0.4871], ["O", 0.7663, 0.0427, 0.7641], ["O", 0.51, 0.3519, 0.388], ["O", 0.7823, 0.4548, 0.7458], ["O", 0.2784, 0.7224, 0.8401], ["Al", 0.8145, 0.9319, 0.4334], ["O", 0.7322, 0.7321, 0.2839], ["O", 0.0406, 0.2676, 0.8915], ["Si", 0.5742, 0.6982, 0.506], ["O", 0.0238, 0.9663, 0.774], ["O", 0.2181, 0.1976, 0.7349], ["Si", 0.3393, 0.5865, 0.697], ["O", 0.5617, 0.8444, 0.8868], ["O", 0.0675, 0.5266, 0.3095], ["O", 0.5076, 0.9799, 0.7962], ["Si", 0.2057, 0.231, 0.5772], ["O", 0.8779, 0.5464, 0.5576], ["Si", 0.3037, 0.4368, 0.4596], ["O", 0.2274, 0.4608, 0.8305], ["O", 0.2599, 0.4211, 0.6862], ["O", 0.4343, 0.5901, 0.4716], ["Si", 0.5002, 0.4283, 0.3344], ["O", 0.5826, 0.5498, 0.7769], ["Si", 0.9748, 0.7902, 0.6251], ["Si", 0.17, 0.4686, 0.5455], ["O", 0.9798, 0.6087, 0.3922], ["Si", 0.8657, 0.2065, 0.7765], ["O", 0.6076, 0.2115, 0.7045], ["O", 0.2816, 0.904, 0.4062], ["O", 0.2426, 0.6352, 0.5344], ["O", 0.2302, 0.6424, 0.3892], ["O", 0.4046, 0.893, 0.4932], ["O", 0.4806, 0.881, 0.363], ["Si", 0.9194, 0.5725, 0.7847], ["Si", 0.9364, 0.7082, 0.3603], ["O", 0.572, 0.7905, 0.7731], ["O", 0.5244, 0.585, 0.3495], ["O", 0.7814, 0.7754, 0.7298], ["O", 0.0188, 0.2388, 0.7905], ["O", 0.0194, 0.8824, 0.677], ["O", 0.2553, 0.4003, 0.5727], ["O", 0.5347, 0.0914, 0.306], ["Si", 0.6824, 0.7183, 0.3425], ["O", 0.3382, 0.8563, 0.5881], ["O", 0.5457, 0.2841, 0.8197], ["O", 0.0913, 0.1367, 0.5353], ["O", 0.9861, 0.7169, 0.7528], ["O", 0.6225, 0.9136, 0.2762], ["Si", 0.4024, 0.2499, 0.4304], ["Si", 0.6147, 0.6846, 0.7439], ["O", 0.3606, 0.3266, 0.4736], ["Si", 0.0939, 0.6681, 0.2773], ["Al", 0.4527, 0.1076, 0.8189], ["O", 0.2922, 0.0409, 0.7887], ["O", 0.3227, 0.9271, 0.6791], ["O", 0.3403, 0.2071, 0.5705], ["Si", 0.6009, 0.9439, 0.7563], ["O", 0.0984, 0.6765, 0.2188], ["O", 0.2844, 0.6205, 0.7493], ["O", 0.2408, 0.1521, 0.3981], ["Al", 0.0577, 0.9716, 0.5186], ["Si", 0.9529, 0.5147, 0.6032], ["O", 0.2286, 0.7955, 0.3122], ["O", 0.4231, 0.0115, 0.8783], ["O", 0.0489, 0.1968, 0.3465], ["Si", 0.3795, 0.7873, 0.5416], ["Si", 0.0655, 0.5307, 0.3715], ["O", 0.8076, 0.5684, 0.2052], ["Si", 0.1263, 0.2926, 0.8384], ["Si", 0.4693, 0.259, 0.6114], ["Al", 0.7266, 0.5601, 0.5743], ["O", 0.6189, 0.4456, 0.2949], ["Si", 0.184, 0.0965, 0.784], ["Al", 0.1192, 0.9653, 0.4178], ["O", 0.5072, 0.6419, 0.6946], ["O", 0.8852, 0.1108, 0.4285], ["O", 0.0751, 0.6963, 0.6299], ["Al", 0.6517, 0.4503, 0.8007], ["Si", 0.2089, 0.5862, 0.805], ["O", 0.0389, 0.4398, 0.5827], ["O", 0.5137, 0.7678, 0.5484], ["O", 0.6748, 0.8252, 0.4693], ["O", 0.8168, 0.5552, 0.831], ["H", 0.4763, 0.0461, 0.2759], ["H", 0.9092, 0.6046, 0.2019], ["H", 0.6782, 0.8723, 0.2649], ["H", 0.5942, 0.1891, 0.2958], ["H", 0.0728, 0.3443, 0.9157], ["H", 0.5718, 0.7635, 0.8819], ["H", 0.8453, 0.3024, 0.8506], ["H", 0.4279, 0.0451, 0.913]]}, "definitions": "The barrier for holes is the channel's valence edge less the insulator's, and that for electrons is the insulator's conduction edge less the channel's. By our own rule, the glass's valence edge passes over one filled level for every 20 anions, which in oxides usually puts it 0.2 to 0.7 eV under the highest, and with nitrogen can put it further. Its conduction edge passes over up to as many empty levels that are spread over fewer than ten atoms.", "run_times": ["r²SCAN and HSE06 on the channel in our DFT code, 2 runs (3 to 12 atoms): 22 to 28 s each on 16 vCPUs (AMD EPYC, Intel Xeon).", "melt, quench and vibrations of the glass with PET-MAD, 6 runs (116 atoms): 2,184 to 2,346 s each on 4 vCPUs (AMD EPYC).", "r²SCAN relaxation of the glass in our DFT code, 6 runs (116 atoms): 107 to 225 s each on 16 vCPUs (AMD EPYC, Intel Xeon).", "levels of the glass in our DFT code, once with HSE06 and twice with dielectric-dependent PBE0, 6 runs (116 atoms): 189 to 423 s each on 16 vCPUs (AMD EPYC).", "melt and quench of the film with PET-MAD, 16 runs (128 atoms): 1,757 to 4,243 s each on 4 vCPUs (AMD EPYC).", "relaxation of the sheet on the film with PET-MAD and D3, 16 runs (164 atoms): 246 to 964 s each on 4 vCPUs (AMD EPYC, Intel Xeon).", "r²SCAN+rVV10 relaxation of the stack in our DFT code, 16 runs (164 atoms): 51 to 255 s each on 16 vCPUs (AMD EPYC, Intel Xeon)."]}